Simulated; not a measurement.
{"material": "amorphous BScO₃ on GaN", "family": "amorphous insulators on GaN and silicon carbide", "design": {"channel": "GaN", "host": "B", "guest": "Sc", "share": 0.5, "nitrogen": 0}, "what": "one periodic stack of amorphous BScO₃ and GaN(0001), with two interfaces", "formula": "Ga120Sc25B25H18N120O84", "method": "Quenched from the melt with the learned potential PET-MAD, and partly relaxed in r²SCAN with the channel's inner planes held. The barriers use this stack's line-up, HSE06 edges for the channel, and dielectric-dependent PBE0 edges for the vibrating glass. The channel is two mirrored halves, whose backs are capped with hydrogen and face each other across a gap.", "check_against_measurements": {"summary": "Barriers for holes were compared with 18 photoemission values from three groups, mostly of simple oxides on GaN. A change of insulator within one group's values was 0.63 eV off, against 1.03 eV for predicting no change, but among the metal oxides alone it was hardly better than predicting no change. Barriers for electrons failed the same check (1.6 eV off, no better than no change), and oxynitrides, the interface's own dipole and the other properties are unchecked.", "properties": {"barrier for holes": {"bar": "missed, with an error in a change of 0.63 eV, where 0.5 was allowed and predicting no change gives 1.03", "least_change_taken_as_resolved": "0.65 eV"}}, "failed": {"barrier for electrons": "an error in a change of 1.63 eV, against a bar of 0.50 and 1.60 for predicting no change"}}, "known_limit": "Against 12 measured cases on GaN and SiC, ten of this method's conduction edges were within about 0.8 eV, as often high as low. MgO's was about 3 eV too low, and that of an oxide of Al and Ti 1.5 eV too high. So a change in the barrier for electrons between insulators was no better than predicting none.", "caveats": ["By our own rule, a cell is partly crystallised if its cations' strongest Bragg peak is over half a perfect crystal's. Glassy ones have 0.15 to 0.4 of it, and some lie between.", "The hybrid's gaps of these glasses can miss those of real films by about 2 eV either way. Silica's is 9.9 eV against a measured 8.9 (Afanas'ev and Stesmans, 2000), and MgO's barriers on GaN are 2.3 eV for holes and 0.1 for electrons, against a measured 1.2 and 2.8 (Supardan and colleagues, 2019)."], "quench_ps": 13.8, "partly_crystallised": false, "strongest_bragg_peak_of_the_cations": 0.194, "barriers_ev": {"electrons": 3.1, "holes": 1.235}, "r2scan_gap_at_one_k_point_ev": 1.806, "largest_force_left_ev_angstrom": 0.108, "structure_from_learned_potential": {"lattice_angstrom": [[9.567, 5.524, 0.0], [-9.567, 5.524, 0.0], [0.0, 0.0, 47.878]], "sites_fractional": [["Ga", 0.0064, 0.5003, 0.5832], ["Ga", 0.1652, 0.8321, 0.5848], ["Ga", 0.0013, 0.0012, 0.5829], ["Ga", 0.1739, 0.3292, 0.5863], ["Ga", 0.3381, 0.6641, 0.5893], ["Ga", 0.3335, 0.1642, 0.5827], ["Ga", 0.5072, 0.4996, 0.5859], ["Ga", 0.6811, 0.8455, 0.5883], ["Ga", 0.5017, 0.9994, 0.5878], ["Ga", 0.6702, 0.3363, 0.584], ["Ga", 0.8412, 0.6686, 0.5864], ["Ga", 0.839, 0.1755, 0.5846], ["N", 0.1753, 0.6694, 0.5732], ["N", 0.3346, 0.9965, 0.5724], ["N", 0.1686, 0.1656, 0.5706], ["N", 0.3393, 0.4999, 0.5739], ["N", 0.5055, 0.8321, 0.5753], ["N", 0.5004, 0.3327, 0.5714], ["N", 0.6735, 0.6715, 0.5747], ["N", 0.8366, 0.0081, 0.5712], ["N", 0.666, 0.1662, 0.5729], ["N", 0.8398, 0.5025, 0.5717], ["N", 0.0022, 0.8341, 0.5713], ["N", 0.0116, 0.3358, 0.5716], ["Ga", 0.1689, 0.6674, 0.532], ["Ga", 0.3338, 0.9991, 0.5316], ["Ga", 0.1666, 0.167, 0.5307], ["Ga", 0.3338, 0.5001, 0.5325], ["Ga", 0.5008, 0.8329, 0.5333], ["Ga", 0.4999, 0.3336, 0.5311], ["Ga", 0.6679, 0.6681, 0.5327], ["Ga", 0.8329, 0.0007, 0.5312], ["Ga", 0.6659, 0.1658, 0.5319], ["Ga", 0.8341, 0.5007, 0.5313], ["Ga", 0.0002, 0.8332, 0.5311], ["Ga", 0.0018, 0.333, 0.5313], ["N", 0.0, 0.5, 0.5184], ["N", 0.1667, 0.8333, 0.5184], ["N", 0.0, 0.0, 0.5184], ["N", 0.1667, 0.3333, 0.5184], ["N", 0.3333, 0.6667, 0.5184], ["N", 0.3333, 0.1667, 0.5184], ["N", 0.5, 0.5, 0.5184], ["N", 0.6667, 0.8333, 0.5184], ["N", 0.5, 0.0, 0.5184], ["N", 0.6667, 0.3333, 0.5184], ["N", 0.8333, 0.6667, 0.5184], ["N", 0.8333, 0.1667, 0.5184], ["Ga", 0.0, 0.5, 0.4775], ["Ga", 0.1667, 0.8333, 0.4775], ["Ga", 0.0, 0.0, 0.4775], ["Ga", 0.1667, 0.3333, 0.4775], ["Ga", 0.3333, 0.6667, 0.4775], ["Ga", 0.3333, 0.1667, 0.4775], ["Ga", 0.5, 0.5, 0.4775], ["Ga", 0.6667, 0.8333, 0.4775], ["Ga", 0.5, 0.0, 0.4775], ["Ga", 0.6667, 0.3333, 0.4775], ["Ga", 0.8333, 0.6667, 0.4775], ["Ga", 0.8333, 0.1667, 0.4775], ["N", 0.1667, 0.6667, 0.4642], ["N", 0.3333, 1.0, 0.4642], ["N", 0.1667, 0.1667, 0.4642], ["N", 0.3333, 0.5, 0.4642], ["N", 0.5, 0.8333, 0.4642], ["N", 0.5, 0.3333, 0.4642], ["N", 0.6667, 0.6667, 0.4642], ["N", 0.8333, 1.0, 0.4642], ["N", 0.6667, 0.1667, 0.4642], ["N", 0.8333, 0.5, 0.4642], ["N", 0.0, 0.8333, 0.4642], ["N", 1.0, 0.3333, 0.4642], ["Ga", 0.1667, 0.6667, 0.4233], ["Ga", 0.3333, 1.0, 0.4233], ["Ga", 0.1667, 0.1667, 0.4233], ["Ga", 0.3333, 0.5, 0.4233], ["Ga", 0.5, 0.8333, 0.4233], ["Ga", 0.5, 0.3333, 0.4233], ["Ga", 0.6667, 0.6667, 0.4233], ["Ga", 0.8333, 1.0, 0.4233], ["Ga", 0.6667, 0.1667, 0.4233], ["Ga", 0.8333, 0.5, 0.4233], ["Ga", 0.0, 0.8333, 0.4233], ["Ga", 1.0, 0.3333, 0.4233], ["N", 0.0, 0.5, 0.4099], ["N", 0.1667, 0.8333, 0.4099], ["N", 0.0, 0.0, 0.4099], ["N", 0.1667, 0.3333, 0.4099], ["N", 0.3333, 0.6667, 0.4099], ["N", 0.3333, 0.1667, 0.4099], ["N", 0.5, 0.5, 0.4099], ["N", 0.6667, 0.8333, 0.4099], ["N", 0.5, 0.0, 0.4099], ["N", 0.6667, 0.3333, 0.4099], ["N", 0.8333, 0.6667, 0.4099], ["N", 0.8333, 0.1667, 0.4099], ["Ga", 0.0, 0.5, 0.369], ["Ga", 0.1667, 0.8333, 0.369], ["Ga", 0.0, 0.0, 0.369], ["Ga", 0.1667, 0.3333, 0.369], ["Ga", 0.3333, 0.6667, 0.369], ["Ga", 0.3333, 0.1667, 0.369], ["Ga", 0.5, 0.5, 0.369], ["Ga", 0.6667, 0.8333, 0.369], ["Ga", 0.5, 0.0, 0.369], ["Ga", 0.6667, 0.3333, 0.369], ["Ga", 0.8333, 0.6667, 0.369], ["Ga", 0.8333, 0.1667, 0.369], ["N", 0.1667, 0.6667, 0.3557], ["N", 0.3333, 1.0, 0.3557], ["N", 0.1667, 0.1667, 0.3557], ["N", 0.3333, 0.5, 0.3557], ["N", 0.5, 0.8333, 0.3557], ["N", 0.5, 0.3333, 0.3557], ["N", 0.6667, 0.6667, 0.3557], ["N", 0.8333, 1.0, 0.3557], ["N", 0.6667, 0.1667, 0.3557], ["N", 0.8333, 0.5, 0.3557], ["N", 0.0, 0.8333, 0.3557], ["N", 1.0, 0.3333, 0.3557], ["H", 0.3333, 1.0, 0.3344], ["H", 0.1667, 0.1667, 0.3344], ["H", 0.3333, 0.5, 0.3344], ["H", 0.5, 0.8333, 0.3344], ["H", 0.6667, 0.6667, 0.3344], ["H", 0.6667, 0.1667, 0.3344], ["H", 0.8333, 0.5, 0.3344], ["H", 0.0, 0.8333, 0.3344], ["H", 1.0, 0.3333, 0.3344], ["Ga", 0.0069, 0.507, 0.9983], ["Ga", 0.1647, 0.8389, 0.0005], ["Ga", 0.9966, 0.9949, 0.0015], ["Ga", 0.1612, 0.3291, 0.9998], ["Ga", 0.3314, 0.666, 0.0005], ["Ga", 0.3331, 0.1683, 0.9986], ["Ga", 0.5029, 0.501, 0.0005], ["Ga", 0.6671, 0.8305, 0.0029], ["Ga", 0.4997, 0.9964, 0.9996], ["Ga", 0.6619, 0.327, 0.9995], ["Ga", 0.8309, 0.6634, 0.999], ["Ga", 0.8308, 0.1644, 0.001], ["N", 0.1687, 0.6728, 0.0135], ["N", 0.3352, 0.0031, 0.0127], ["N", 0.165, 0.1646, 0.0128], ["N", 0.3302, 0.4975, 0.0124], ["N", 0.4978, 0.8308, 0.0138], ["N", 0.4983, 0.3316, 0.0138], ["N", 0.6678, 0.6637, 0.0147], ["N", 0.8336, 0.9998, 0.0144], ["N", 0.6641, 0.1632, 0.0136], ["N", 0.8338, 0.4961, 0.0114], ["N", 0.9946, 0.8277, 0.0145], ["N", 0.9992, 0.336, 0.0124], ["Ga", 0.1668, 0.6677, 0.0542], ["Ga", 0.3339, 0.0008, 0.0538], ["Ga", 0.1672, 0.1665, 0.054], ["Ga", 0.3333, 0.4998, 0.0538], ["Ga", 0.4993, 0.8333, 0.0545], ["Ga", 0.4997, 0.3328, 0.0541], ["Ga", 0.6673, 0.6657, 0.0548], ["Ga", 0.8338, 0.0002, 0.0548], ["Ga", 0.666, 0.1663, 0.0542], ["Ga", 0.8336, 0.4996, 0.0532], ["Ga", 0.999, 0.8319, 0.0546], ["Ga", 0.0001, 0.3343, 0.0538], ["N", 0.0, 0.5, 0.0676], ["N", 0.1667, 0.8333, 0.0676], ["N", 0.0, 0.0, 0.0676], ["N", 0.1667, 0.3333, 0.0676], ["N", 0.3333, 0.6667, 0.0676], ["N", 0.3333, 0.1667, 0.0676], ["N", 0.5, 0.5, 0.0676], ["N", 0.6667, 0.8333, 0.0676], ["N", 0.5, 0.0, 0.0676], ["N", 0.6667, 0.3333, 0.0676], ["N", 0.8333, 0.6667, 0.0676], ["N", 0.8333, 0.1667, 0.0676], ["Ga", 0.0, 0.5, 0.1085], ["Ga", 0.1667, 0.8333, 0.1085], ["Ga", 0.0, 0.0, 0.1085], ["Ga", 0.1667, 0.3333, 0.1085], ["Ga", 0.3333, 0.6667, 0.1085], ["Ga", 0.3333, 0.1667, 0.1085], ["Ga", 0.5, 0.5, 0.1085], ["Ga", 0.6667, 0.8333, 0.1085], ["Ga", 0.5, 0.0, 0.1085], ["Ga", 0.6667, 0.3333, 0.1085], ["Ga", 0.8333, 0.6667, 0.1085], ["Ga", 0.8333, 0.1667, 0.1085], ["N", 0.1667, 0.6667, 0.1219], ["N", 0.3333, 1.0, 0.1219], ["N", 0.1667, 0.1667, 0.1219], ["N", 0.3333, 0.5, 0.1219], ["N", 0.5, 0.8333, 0.1219], ["N", 0.5, 0.3333, 0.1219], ["N", 0.6667, 0.6667, 0.1219], ["N", 0.8333, 1.0, 0.1219], ["N", 0.6667, 0.1667, 0.1219], ["N", 0.8333, 0.5, 0.1219], ["N", 0.0, 0.8333, 0.1219], ["N", 1.0, 0.3333, 0.1219], ["Ga", 0.1667, 0.6667, 0.1627], ["Ga", 0.3333, 1.0, 0.1627], ["Ga", 0.1667, 0.1667, 0.1627], ["Ga", 0.3333, 0.5, 0.1627], ["Ga", 0.5, 0.8333, 0.1627], ["Ga", 0.5, 0.3333, 0.1627], ["Ga", 0.6667, 0.6667, 0.1627], ["Ga", 0.8333, 1.0, 0.1627], ["Ga", 0.6667, 0.1667, 0.1627], ["Ga", 0.8333, 0.5, 0.1627], ["Ga", 0.0, 0.8333, 0.1627], ["Ga", 1.0, 0.3333, 0.1627], ["N", 0.0, 0.5, 0.1761], ["N", 0.1667, 0.8333, 0.1761], ["N", 0.0, 0.0, 0.1761], ["N", 0.1667, 0.3333, 0.1761], ["N", 0.3333, 0.6667, 0.1761], ["N", 0.3333, 0.1667, 0.1761], ["N", 0.5, 0.5, 0.1761], ["N", 0.6667, 0.8333, 0.1761], ["N", 0.5, 0.0, 0.1761], ["N", 0.6667, 0.3333, 0.1761], ["N", 0.8333, 0.6667, 0.1761], ["N", 0.8333, 0.1667, 0.1761], ["Ga", 0.0, 0.5, 0.217], ["Ga", 0.1667, 0.8333, 0.217], ["Ga", 0.0, 0.0, 0.217], ["Ga", 0.1667, 0.3333, 0.217], ["Ga", 0.3333, 0.6667, 0.217], ["Ga", 0.3333, 0.1667, 0.217], ["Ga", 0.5, 0.5, 0.217], ["Ga", 0.6667, 0.8333, 0.217], ["Ga", 0.5, 0.0, 0.217], ["Ga", 0.6667, 0.3333, 0.217], ["Ga", 0.8333, 0.6667, 0.217], ["Ga", 0.8333, 0.1667, 0.217], ["N", 0.1667, 0.6667, 0.2304], ["N", 0.3333, 1.0, 0.2304], ["N", 0.1667, 0.1667, 0.2304], ["N", 0.3333, 0.5, 0.2304], ["N", 0.5, 0.8333, 0.2304], ["N", 0.5, 0.3333, 0.2304], ["N", 0.6667, 0.6667, 0.2304], ["N", 0.8333, 1.0, 0.2304], ["N", 0.6667, 0.1667, 0.2304], ["N", 0.8333, 0.5, 0.2304], ["N", 0.0, 0.8333, 0.2304], ["N", 1.0, 0.3333, 0.2304], ["H", 0.3333, 1.0, 0.2517], ["H", 0.1667, 0.1667, 0.2517], ["H", 0.3333, 0.5, 0.2517], ["H", 0.5, 0.8333, 0.2517], ["H", 0.6667, 0.6667, 0.2517], ["H", 0.6667, 0.1667, 0.2517], ["H", 0.8333, 0.5, 0.2517], ["H", 0.0, 0.8333, 0.2517], ["H", 1.0, 0.3333, 0.2517], ["Sc", 0.6819, 0.4725, 0.9378], ["B", 0.8227, 0.0145, 0.6847], ["O", 0.0342, 0.0634, 0.7889], ["Sc", 0.4408, 0.5719, 0.6546], ["O", 0.2746, 0.8025, 0.8423], ["O", 0.7329, 0.0668, 0.6875], ["B", 0.493, 0.3601, 0.6846], ["Sc", 0.0291, 0.9168, 0.7176], ["O", 0.299, 0.6418, 0.8693], ["O", 0.8182, 0.6528, 0.96], ["O", 0.5937, 0.8138, 0.7774], ["O", 0.0914, 0.7565, 0.7866], ["O", 0.4707, 0.9887, 0.6255], ["Sc", 0.4293, 0.7309, 0.7484], ["B", 0.1054, 0.3048, 0.9341], ["O", 0.1498, 0.8732, 0.9631], ["B", 0.874, 0.9848, 0.6342], ["Sc", 0.9773, 0.6518, 0.9188], ["O", 0.817, 0.146, 0.9636], ["O", 0.6522, 0.8057, 0.9653], ["O", 0.2606, 0.7574, 0.7541], ["B", 0.4998, 0.0267, 0.8982], ["Sc", 0.3239, 0.983, 0.6469], ["O", 0.4548, 0.8571, 0.7163], ["O", 0.8227, 0.9243, 0.8147], ["O", 0.8397, 0.9246, 0.7013], ["O", 0.0294, 0.5292, 0.8313], ["O", 0.047, 0.7259, 0.8798], ["O", 0.3519, 0.2582, 0.8337], ["O", 0.0847, 0.7911, 0.7367], ["O", 0.9071, 0.0592, 0.6601], ["O", 0.8277, 0.1259, 0.8719], ["O", 0.9903, 0.0059, 0.6207], ["O", 0.0087, 0.6706, 0.6628], ["B", 0.0563, 0.9026, 0.9509], ["O", 0.5135, 0.4953, 0.9626], ["B", 0.0023, 0.7248, 0.6364], ["O", 0.6664, 0.376, 0.6205], ["O", 0.8339, 0.8853, 0.7652], ["O", 0.8313, 0.4517, 0.9177], ["Sc", 0.9065, 0.7937, 0.8671], ["O", 0.1033, 0.0789, 0.7408], ["B", 0.9658, 0.2537, 0.7349], ["O", 0.1359, 0.8109, 0.6247], ["Sc", 0.6815, 0.7043, 0.6993], ["O", 0.2094, 0.3747, 0.9144], ["O", 0.0115, 0.2461, 0.7079], ["Sc", 0.4768, 0.132, 0.9412], ["B", 0.6905, 0.8096, 0.7604], ["O", 0.3391, 0.1823, 0.9591], ["O", 0.5277, 0.4976, 0.6877], ["O", 0.4597, 0.0771, 0.6811], ["O", 0.984, 0.3598, 0.6613], ["O", 0.9828, 0.9618, 0.9633], ["Sc", 0.8128, 0.2988, 0.8907], ["O", 0.6772, 0.7552, 0.8602], ["O", 0.0181, 0.4875, 0.6218], ["B", 0.2471, 0.5408, 0.7042], ["B", 0.0558, 0.124, 0.7615], ["B", 0.44, 0.3799, 0.8466], ["O", 0.0073, 0.8563, 0.9247], ["O", 0.0759, 0.9147, 0.8399], ["B", 0.8908, 0.9533, 0.7911], ["O", 0.631, 0.3018, 0.9614], ["O", 0.8311, 0.6383, 0.8375], ["Sc", 0.3626, 0.358, 0.9402], ["Sc", 0.2515, 0.8083, 0.7116], ["O", 0.2078, 0.1677, 0.6628], ["B", 0.576, 0.3968, 0.6351], ["B", 0.9421, 0.1083, 0.8694], ["Sc", 0.1694, 0.6066, 0.6561], ["O", 0.063, 0.558, 0.9609], ["O", 0.5209, 0.4823, 0.6257], ["B", 0.9515, 0.4459, 0.8523], ["O", 0.2403, 0.9963, 0.7011], ["Sc", 0.5244, 0.9164, 0.6783], ["O", 0.3274, 0.6258, 0.6277], ["B", 0.3739, 0.1111, 0.6961], ["Sc", 0.5816, 0.5805, 0.8863], ["Sc", 0.8409, 0.2958, 0.6954], ["Sc", 0.2533, 0.7973, 0.8854], ["B", 0.1419, 0.7658, 0.7613], ["O", 0.493, 0.9812, 0.9604], ["O", 0.2572, 0.4804, 0.6778], ["O", 0.971, 0.2199, 0.925], ["O", 0.1603, 0.3168, 0.9605], ["Sc", 0.7001, 0.9153, 0.8848], ["O", 0.6093, 0.1534, 0.9061], ["O", 0.4179, 0.2498, 0.7029], ["O", 0.6322, 0.7286, 0.7371], ["O", 0.5284, 0.3258, 0.6596], ["Sc", 0.7943, 0.8021, 0.9364], ["O", 0.8688, 0.2936, 0.7353], ["B", 0.8524, 0.1151, 0.9394], ["O", 0.8328, 0.4701, 0.6882], ["O", 0.3674, 0.0024, 0.904], ["Sc", 0.0673, 0.722, 0.8271], ["O", 0.1892, 0.6865, 0.9223], ["O", 0.0117, 0.219, 0.7586], ["O", 0.5654, 0.7518, 0.6722], ["O", 0.5914, 0.7352, 0.9128], ["O", 0.5129, 0.4036, 0.9123], ["O", 0.5912, 0.4529, 0.848], ["O", 0.3061, 0.8092, 0.668], ["O", 0.8568, 0.2342, 0.6212], ["Sc", 0.5252, 0.8267, 0.9408], ["Sc", 0.62, 0.7579, 0.8189], ["B", 0.6918, 0.5612, 0.83], ["O", 0.8655, 0.7027, 0.695], ["B", 0.336, 0.7184, 0.8442], ["O", 0.7704, 0.9903, 0.9256], ["O", 0.81, 0.3766, 0.855], ["O", 0.3239, 0.5541, 0.7263], ["O", 0.6377, 0.5966, 0.8082], ["O", 0.5108, 0.9121, 0.8913], ["B", 0.8936, 0.6065, 0.6833], ["B", 0.9448, 0.355, 0.6337], ["B", 0.1915, 0.6392, 0.9486], ["O", 0.9163, 0.9778, 0.8782], ["O", 0.4279, 0.7208, 0.8259], ["O", 0.8799, 0.6856, 0.6243], ["O", 0.3001, 0.1411, 0.621], ["O", 0.7395, 0.9054, 0.6252], ["O", 0.0717, 0.2022, 0.8576], ["O", 0.3904, 0.4494, 0.8629], ["B", 0.2301, 0.1972, 0.6353], ["O", 0.0183, 0.4223, 0.8756], ["O", 0.3214, 0.6745, 0.9605], ["Sc", 0.1479, 0.1081, 0.8312], ["Sc", 0.1995, 0.4278, 0.874], ["Sc", 0.1001, 0.2618, 0.6714], ["O", 0.1947, 0.295, 0.6249], ["O", 0.7799, 0.6601, 0.9042], ["O", 0.1601, 0.5961, 0.7004]]}, "structure_after_r2scan": {"lattice_angstrom": [[9.567, 5.524, 0.0], [-9.567, 5.524, 0.0], [0.0, 0.0, 47.878]], "sites_fractional": [["Ga", 0.0051, 0.501, 0.5834], ["Ga", 0.1638, 0.8321, 0.585], ["Ga", 0.0001, 0.0016, 0.5835], ["Ga", 0.1729, 0.33, 0.5864], ["Ga", 0.337, 0.6646, 0.5894], ["Ga", 0.3321, 0.1646, 0.5831], ["Ga", 0.5061, 0.5003, 0.5861], ["Ga", 0.6802, 0.8459, 0.5885], ["Ga", 0.5004, 0.9997, 0.5884], ["Ga", 0.6689, 0.337, 0.5848], ["Ga", 0.8399, 0.6689, 0.5864], ["Ga", 0.8378, 0.1767, 0.5849], ["N", 0.1741, 0.6699, 0.5733], ["N", 0.3333, 0.9969, 0.5727], ["N", 0.1673, 0.166, 0.5708], ["N", 0.3384, 0.5003, 0.5739], ["N", 0.5049, 0.8329, 0.5754], ["N", 0.4994, 0.3331, 0.5717], ["N", 0.6726, 0.6721, 0.5747], ["N", 0.836, 0.009, 0.5715], ["N", 0.6648, 0.167, 0.5731], ["N", 0.8381, 0.5025, 0.5719], ["N", 0.0013, 0.835, 0.5714], ["N", 0.0108, 0.3369, 0.5717], ["Ga", 0.1688, 0.6675, 0.5321], ["Ga", 0.3337, 0.9992, 0.5318], ["Ga", 0.1664, 0.167, 0.5309], ["Ga", 0.3337, 0.5002, 0.5326], ["Ga", 0.5008, 0.8331, 0.5334], ["Ga", 0.4999, 0.3337, 0.5313], ["Ga", 0.6678, 0.6682, 0.5327], ["Ga", 0.833, 0.0009, 0.5314], ["Ga", 0.6657, 0.166, 0.5321], ["Ga", 0.8339, 0.5007, 0.5314], ["Ga", 0.0002, 0.8334, 0.5312], ["Ga", 0.0018, 0.3332, 0.5314], ["N", 0.0, 0.5, 0.5184], ["N", 0.1667, 0.8333, 0.5184], ["N", 0.0, 0.0, 0.5184], ["N", 0.1667, 0.3333, 0.5184], ["N", 0.3333, 0.6667, 0.5184], ["N", 0.3333, 0.1667, 0.5184], ["N", 0.5, 0.5, 0.5184], ["N", 0.6667, 0.8333, 0.5184], ["N", 0.5, 0.0, 0.5184], ["N", 0.6667, 0.3333, 0.5184], ["N", 0.8333, 0.6667, 0.5184], ["N", 0.8333, 0.1667, 0.5184], ["Ga", 0.0, 0.5, 0.4775], ["Ga", 0.1667, 0.8333, 0.4775], ["Ga", 0.0, 0.0, 0.4775], ["Ga", 0.1667, 0.3333, 0.4775], ["Ga", 0.3333, 0.6667, 0.4775], ["Ga", 0.3333, 0.1667, 0.4775], ["Ga", 0.5, 0.5, 0.4775], ["Ga", 0.6667, 0.8333, 0.4775], ["Ga", 0.5, 0.0, 0.4775], ["Ga", 0.6667, 0.3333, 0.4775], ["Ga", 0.8333, 0.6667, 0.4775], ["Ga", 0.8333, 0.1667, 0.4775], ["N", 0.1667, 0.6667, 0.4642], ["N", 0.3333, 1.0, 0.4642], ["N", 0.1667, 0.1667, 0.4642], ["N", 0.3333, 0.5, 0.4642], ["N", 0.5, 0.8333, 0.4642], ["N", 0.5, 0.3333, 0.4642], ["N", 0.6667, 0.6667, 0.4642], ["N", 0.8333, 1.0, 0.4642], ["N", 0.6667, 0.1667, 0.4642], ["N", 0.8333, 0.5, 0.4642], ["N", 0.0, 0.8333, 0.4642], ["N", 1.0, 0.3333, 0.4642], ["Ga", 0.1667, 0.6667, 0.4233], ["Ga", 0.3333, 1.0, 0.4233], ["Ga", 0.1667, 0.1667, 0.4233], ["Ga", 0.3333, 0.5, 0.4233], ["Ga", 0.5, 0.8333, 0.4233], ["Ga", 0.5, 0.3333, 0.4233], ["Ga", 0.6667, 0.6667, 0.4233], ["Ga", 0.8333, 1.0, 0.4233], ["Ga", 0.6667, 0.1667, 0.4233], ["Ga", 0.8333, 0.5, 0.4233], ["Ga", 0.0, 0.8333, 0.4233], ["Ga", 1.0, 0.3333, 0.4233], ["N", 0.0, 0.5, 0.4099], ["N", 0.1667, 0.8333, 0.4099], ["N", 0.0, 0.0, 0.4099], ["N", 0.1667, 0.3333, 0.4099], ["N", 0.3333, 0.6667, 0.4099], ["N", 0.3333, 0.1667, 0.4099], ["N", 0.5, 0.5, 0.4099], ["N", 0.6667, 0.8333, 0.4099], ["N", 0.5, 0.0, 0.4099], ["N", 0.6667, 0.3333, 0.4099], ["N", 0.8333, 0.6667, 0.4099], ["N", 0.8333, 0.1667, 0.4099], ["Ga", 0.0, 0.5, 0.369], ["Ga", 0.1667, 0.8333, 0.369], ["Ga", 0.0, 0.0, 0.369], ["Ga", 0.1667, 0.3333, 0.369], ["Ga", 0.3333, 0.6667, 0.369], ["Ga", 0.3333, 0.1667, 0.369], ["Ga", 0.5, 0.5, 0.369], ["Ga", 0.6667, 0.8333, 0.369], ["Ga", 0.5, 0.0, 0.369], ["Ga", 0.6667, 0.3333, 0.369], ["Ga", 0.8333, 0.6667, 0.369], ["Ga", 0.8333, 0.1667, 0.369], ["N", 0.1667, 0.6667, 0.3557], ["N", 0.3333, 1.0, 0.3557], ["N", 0.1667, 0.1667, 0.3557], ["N", 0.3333, 0.5, 0.3557], ["N", 0.5, 0.8333, 0.3557], ["N", 0.5, 0.3333, 0.3557], ["N", 0.6667, 0.6667, 0.3557], ["N", 0.8333, 1.0, 0.3557], ["N", 0.6667, 0.1667, 0.3557], ["N", 0.8333, 0.5, 0.3557], ["N", 0.0, 0.8333, 0.3557], ["N", 1.0, 0.3333, 0.3557], ["H", 0.3333, 1.0, 0.3344], ["H", 0.1667, 0.1667, 0.3344], ["H", 0.3333, 0.5, 0.3344], ["H", 0.5, 0.8333, 0.3344], ["H", 0.6667, 0.6667, 0.3344], ["H", 0.6667, 0.1667, 0.3344], ["H", 0.8333, 0.5, 0.3344], ["H", 0.0, 0.8333, 0.3344], ["H", 1.0, 0.3333, 0.3344], ["Ga", 0.0044, 0.5062, 0.9984], ["Ga", 0.1618, 0.8386, 0.0004], ["Ga", 0.9942, 0.9944, 0.0014], ["Ga", 0.1585, 0.3282, 0.9998], ["Ga", 0.3287, 0.666, 0.0002], ["Ga", 0.331, 0.1687, 0.9988], ["Ga", 0.4998, 0.5001, 0.0003], ["Ga", 0.6645, 0.8299, 0.0026], ["Ga", 0.4974, 0.9965, 0.9997], ["Ga", 0.6592, 0.3263, 0.9993], ["Ga", 0.8277, 0.6624, 0.9989], ["Ga", 0.8283, 0.164, 0.0012], ["N", 0.1664, 0.6726, 0.0135], ["N", 0.3328, 0.0028, 0.0128], ["N", 0.1626, 0.1641, 0.0129], ["N", 0.3275, 0.4973, 0.0123], ["N", 0.4955, 0.8304, 0.0137], ["N", 0.4965, 0.3318, 0.0139], ["N", 0.6652, 0.6631, 0.0146], ["N", 0.8313, 0.9992, 0.0144], ["N", 0.6619, 0.1631, 0.0137], ["N", 0.8315, 0.4955, 0.0114], ["N", 0.992, 0.8271, 0.0145], ["N", 0.9969, 0.3355, 0.0125], ["Ga", 0.1666, 0.6678, 0.0541], ["Ga", 0.3336, 0.0009, 0.0537], ["Ga", 0.1669, 0.1665, 0.0539], ["Ga", 0.3329, 0.4998, 0.0537], ["Ga", 0.4991, 0.8332, 0.0543], ["Ga", 0.4996, 0.3329, 0.054], ["Ga", 0.6671, 0.6657, 0.0546], ["Ga", 0.8335, 0.0001, 0.0547], ["Ga", 0.6656, 0.1663, 0.0541], ["Ga", 0.8332, 0.4995, 0.0531], ["Ga", 0.9985, 0.8318, 0.0545], ["Ga", 0.9999, 0.3343, 0.0538], ["N", 0.0, 0.5, 0.0676], ["N", 0.1667, 0.8333, 0.0676], ["N", 0.0, 0.0, 0.0676], ["N", 0.1667, 0.3333, 0.0676], ["N", 0.3333, 0.6667, 0.0676], ["N", 0.3333, 0.1667, 0.0676], ["N", 0.5, 0.5, 0.0676], ["N", 0.6667, 0.8333, 0.0676], ["N", 0.5, 0.0, 0.0676], ["N", 0.6667, 0.3333, 0.0676], ["N", 0.8333, 0.6667, 0.0676], ["N", 0.8333, 0.1667, 0.0676], ["Ga", 0.0, 0.5, 0.1085], ["Ga", 0.1667, 0.8333, 0.1085], ["Ga", 0.0, 0.0, 0.1085], ["Ga", 0.1667, 0.3333, 0.1085], ["Ga", 0.3333, 0.6667, 0.1085], ["Ga", 0.3333, 0.1667, 0.1085], ["Ga", 0.5, 0.5, 0.1085], ["Ga", 0.6667, 0.8333, 0.1085], ["Ga", 0.5, 0.0, 0.1085], ["Ga", 0.6667, 0.3333, 0.1085], ["Ga", 0.8333, 0.6667, 0.1085], ["Ga", 0.8333, 0.1667, 0.1085], ["N", 0.1667, 0.6667, 0.1219], ["N", 0.3333, 1.0, 0.1219], ["N", 0.1667, 0.1667, 0.1219], ["N", 0.3333, 0.5, 0.1219], ["N", 0.5, 0.8333, 0.1219], ["N", 0.5, 0.3333, 0.1219], ["N", 0.6667, 0.6667, 0.1219], ["N", 0.8333, 1.0, 0.1219], ["N", 0.6667, 0.1667, 0.1219], ["N", 0.8333, 0.5, 0.1219], ["N", 0.0, 0.8333, 0.1219], ["N", 1.0, 0.3333, 0.1219], ["Ga", 0.1667, 0.6667, 0.1627], ["Ga", 0.3333, 1.0, 0.1627], ["Ga", 0.1667, 0.1667, 0.1627], ["Ga", 0.3333, 0.5, 0.1627], ["Ga", 0.5, 0.8333, 0.1627], ["Ga", 0.5, 0.3333, 0.1627], ["Ga", 0.6667, 0.6667, 0.1627], ["Ga", 0.8333, 1.0, 0.1627], ["Ga", 0.6667, 0.1667, 0.1627], ["Ga", 0.8333, 0.5, 0.1627], ["Ga", 0.0, 0.8333, 0.1627], ["Ga", 1.0, 0.3333, 0.1627], ["N", 0.0, 0.5, 0.1761], ["N", 0.1667, 0.8333, 0.1761], ["N", 0.0, 0.0, 0.1761], ["N", 0.1667, 0.3333, 0.1761], ["N", 0.3333, 0.6667, 0.1761], ["N", 0.3333, 0.1667, 0.1761], ["N", 0.5, 0.5, 0.1761], ["N", 0.6667, 0.8333, 0.1761], ["N", 0.5, 0.0, 0.1761], ["N", 0.6667, 0.3333, 0.1761], ["N", 0.8333, 0.6667, 0.1761], ["N", 0.8333, 0.1667, 0.1761], ["Ga", 0.0, 0.5, 0.217], ["Ga", 0.1667, 0.8333, 0.217], ["Ga", 0.0, 0.0, 0.217], ["Ga", 0.1667, 0.3333, 0.217], ["Ga", 0.3333, 0.6667, 0.217], ["Ga", 0.3333, 0.1667, 0.217], ["Ga", 0.5, 0.5, 0.217], ["Ga", 0.6667, 0.8333, 0.217], ["Ga", 0.5, 0.0, 0.217], ["Ga", 0.6667, 0.3333, 0.217], ["Ga", 0.8333, 0.6667, 0.217], ["Ga", 0.8333, 0.1667, 0.217], ["N", 0.1667, 0.6667, 0.2304], ["N", 0.3333, 1.0, 0.2304], ["N", 0.1667, 0.1667, 0.2304], ["N", 0.3333, 0.5, 0.2304], ["N", 0.5, 0.8333, 0.2304], ["N", 0.5, 0.3333, 0.2304], ["N", 0.6667, 0.6667, 0.2304], ["N", 0.8333, 1.0, 0.2304], ["N", 0.6667, 0.1667, 0.2304], ["N", 0.8333, 0.5, 0.2304], ["N", 0.0, 0.8333, 0.2304], ["N", 1.0, 0.3333, 0.2304], ["H", 0.3333, 1.0, 0.2517], ["H", 0.1667, 0.1667, 0.2517], ["H", 0.3333, 0.5, 0.2517], ["H", 0.5, 0.8333, 0.2517], ["H", 0.6667, 0.6667, 0.2517], ["H", 0.6667, 0.1667, 0.2517], ["H", 0.8333, 0.5, 0.2517], ["H", 0.0, 0.8333, 0.2517], ["H", 1.0, 0.3333, 0.2517], ["Sc", 0.6723, 0.4698, 0.9376], ["B", 0.8165, 0.017, 0.6847], ["O", 0.021, 0.0669, 0.7899], ["Sc", 0.4358, 0.5732, 0.655], ["O", 0.2616, 0.7978, 0.8421], ["O", 0.7276, 0.0698, 0.6876], ["B", 0.4859, 0.362, 0.6851], ["Sc", 0.021, 0.9183, 0.7172], ["O", 0.2825, 0.6356, 0.8692], ["O", 0.81, 0.6495, 0.96], ["O", 0.5814, 0.8177, 0.7778], ["O", 0.0805, 0.7598, 0.7864], ["O", 0.4668, 0.9892, 0.6259], ["Sc", 0.4177, 0.7318, 0.7487], ["B", 0.0951, 0.302, 0.9344], ["O", 0.1427, 0.8696, 0.9632], ["B", 0.8712, 0.985, 0.6347], ["Sc", 0.9676, 0.6466, 0.9184], ["O", 0.8072, 0.1431, 0.9641], ["O", 0.6451, 0.8024, 0.9652], ["O", 0.2479, 0.7557, 0.7543], ["B", 0.4872, 0.0226, 0.8984], ["Sc", 0.3193, 0.9848, 0.6468], ["O", 0.4443, 0.8589, 0.7166], ["O", 0.8109, 0.9275, 0.816], ["O", 0.8322, 0.9273, 0.7016], ["O", 0.016, 0.5274, 0.8308], ["O", 0.0362, 0.7221, 0.8796], ["O", 0.3374, 0.257, 0.8333], ["O", 0.0741, 0.7917, 0.7365], ["O", 0.9022, 0.06, 0.6603], ["O", 0.817, 0.1221, 0.8726], ["O", 0.9887, 0.0072, 0.6213], ["O", 0.0046, 0.6765, 0.6634], ["B", 0.049, 0.8986, 0.9508], ["O", 0.5034, 0.4896, 0.9625], ["B", 0.9986, 0.7262, 0.6366], ["O", 0.662, 0.3754, 0.6213], ["O", 0.8215, 0.8882, 0.7664], ["O", 0.8213, 0.4466, 0.9175], ["Sc", 0.8966, 0.7916, 0.8672], ["O", 0.0899, 0.0735, 0.742], ["B", 0.9619, 0.2584, 0.7346], ["O", 0.1328, 0.8105, 0.6249], ["Sc", 0.6725, 0.707, 0.7001], ["O", 0.1978, 0.3746, 0.9146], ["O", 0.0078, 0.2481, 0.7078], ["Sc", 0.4685, 0.1295, 0.9412], ["B", 0.6794, 0.8142, 0.761], ["O", 0.3338, 0.1816, 0.9595], ["O", 0.5208, 0.4995, 0.6884], ["O", 0.4517, 0.0791, 0.6813], ["O", 0.9781, 0.3621, 0.6614], ["O", 0.9755, 0.9578, 0.9634], ["Sc", 0.7993, 0.2945, 0.8899], ["O", 0.6637, 0.7531, 0.8601], ["O", 0.013, 0.4903, 0.622], ["B", 0.2402, 0.5429, 0.7041], ["B", 0.0433, 0.1233, 0.762], ["B", 0.4259, 0.3784, 0.8463], ["O", 0.9994, 0.8519, 0.9247], ["O", 0.064, 0.9131, 0.8404], ["B", 0.8779, 0.9563, 0.7922], ["O", 0.6242, 0.2992, 0.9614], ["O", 0.8191, 0.636, 0.8379], ["Sc", 0.3522, 0.3541, 0.9397], ["Sc", 0.2406, 0.8079, 0.7118], ["O", 0.2039, 0.1712, 0.6631], ["B", 0.5716, 0.3981, 0.6355], ["B", 0.9302, 0.1026, 0.8702], ["Sc", 0.1654, 0.6106, 0.6559], ["O", 0.0579, 0.5542, 0.961], ["O", 0.5183, 0.4849, 0.6259], ["B", 0.9367, 0.4407, 0.8513], ["O", 0.232, 0.9986, 0.7013], ["Sc", 0.5171, 0.9186, 0.6789], ["O", 0.3239, 0.6282, 0.6278], ["B", 0.3655, 0.1132, 0.6962], ["Sc", 0.571, 0.5778, 0.886], ["Sc", 0.8346, 0.3005, 0.6952], ["Sc", 0.2425, 0.7944, 0.8851], ["B", 0.1301, 0.7661, 0.7612], ["O", 0.4871, 0.9805, 0.9607], ["O", 0.2518, 0.4831, 0.6777], ["O", 0.9608, 0.2158, 0.9255], ["O", 0.151, 0.3118, 0.9606], ["Sc", 0.687, 0.9126, 0.8846], ["O", 0.5977, 0.1494, 0.9059], ["O", 0.411, 0.2519, 0.7034], ["O", 0.6231, 0.7337, 0.7377], ["O", 0.522, 0.3288, 0.6601], ["Sc", 0.7876, 0.8008, 0.936], ["O", 0.8684, 0.3028, 0.7347], ["B", 0.8409, 0.1125, 0.9396], ["O", 0.8258, 0.4738, 0.6879], ["O", 0.3553, 0.9985, 0.9044], ["Sc", 0.0545, 0.7196, 0.8267], ["O", 0.1806, 0.6839, 0.9221], ["O", 0.0033, 0.2207, 0.7585], ["O", 0.5544, 0.752, 0.6735], ["O", 0.5843, 0.7331, 0.9127], ["O", 0.5035, 0.4005, 0.9123], ["O", 0.5772, 0.4541, 0.8468], ["O", 0.2998, 0.8116, 0.6684], ["O", 0.8541, 0.2359, 0.6213], ["Sc", 0.5202, 0.8275, 0.9405], ["Sc", 0.6061, 0.7578, 0.8188], ["B", 0.6809, 0.5624, 0.8294], ["O", 0.8575, 0.7056, 0.6952], ["B", 0.3194, 0.7103, 0.8438], ["O", 0.7561, 0.9882, 0.9259], ["O", 0.7951, 0.3694, 0.854], ["O", 0.315, 0.5554, 0.7265], ["O", 0.6308, 0.6024, 0.8076], ["O", 0.4979, 0.9072, 0.892], ["B", 0.8866, 0.6104, 0.6832], ["B", 0.9403, 0.3575, 0.6337], ["B", 0.1853, 0.637, 0.9483], ["O", 0.9037, 0.973, 0.8797], ["O", 0.4099, 0.7095, 0.8255], ["O", 0.8765, 0.6862, 0.6243], ["O", 0.2958, 0.142, 0.6214], ["O", 0.7368, 0.9027, 0.6256], ["O", 0.06, 0.1963, 0.8587], ["O", 0.377, 0.4435, 0.864], ["B", 0.2264, 0.1993, 0.6355], ["O", 0.003, 0.4161, 0.8747], ["O", 0.316, 0.6754, 0.9604], ["Sc", 0.135, 0.1058, 0.831], ["Sc", 0.1847, 0.4218, 0.8739], ["Sc", 0.0949, 0.2651, 0.6713], ["O", 0.1921, 0.2979, 0.6251], ["O", 0.7702, 0.657, 0.9043], ["O", 0.1522, 0.5967, 0.7001]]}, "definitions": "The barrier for holes is the channel's valence edge less the insulator's, and that for electrons is the insulator's conduction edge less the channel's. By our own rule, the glass's valence edge passes over one filled level for every 20 anions, which in oxides usually puts it 0.2 to 0.7 eV under the highest, and with nitrogen can put it further. Its conduction edge passes over up to as many empty levels that are spread over fewer than ten atoms.", "run_times": ["r²SCAN and HSE06 on the channel's crystal (4 atoms): 11 s on 16 vCPUs (Intel Xeon).", "melt, quench and vibrations of the glass with PET-MAD, 6 runs (120 atoms): 2,685 to 4,186 s each on 4 vCPUs (AMD EPYC).", "r²SCAN relaxation of the glass in the DFT code, 6 runs (120 atoms): 204 to 570 s each on 16 vCPUs (AMD EPYC, Intel Xeon).", "levels of the glass in the DFT code, once with HSE06 and twice with dielectric-dependent PBE0, 6 runs (120 atoms): 371 to 1,030 s each on 16 vCPUs (AMD EPYC, Intel Xeon).", "melt and quench of the insulator on the channel with PET-MAD, 10 runs (302 atoms): 877 to 1,706 s each on 16 vCPUs (AMD EPYC, Intel Xeon).", "r²SCAN relaxation of the stack in the DFT code, 10 runs (392 atoms): 403 to 826 s each on 16 vCPUs (AMD EPYC, Intel Xeon)."]}